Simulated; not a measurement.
{"formula": "ZnInAlS4", "space_group": "I-4", "property": "orbital make-up of the electronic states", "method": {"name": "r²SCAN, with Löwdin's projections of the states", "program": "our DFT code", "known_error": "In our tests on 61 crystals, our DFT code and VASP agreed within 0.05 eV on a centre and 1 point on a share nine times in ten, but another choice of orbitals often changes a share by 10 to 60% of itself, and typically moves a centre by 0.1 eV, or by 0.3 for an early metal's d and 0.7 for a metal's p."}, "notes": ["Our DFT code projects the states on free atoms' orbitals, made orthogonal by Löwdin's method, and our own script averages over energy, so counts and shares are approximate.", "A shell's centre is the mean energy of the middle 80% of its filled states, over all its element's atoms, and its marks are the means around their 10% and 90% points. Its count includes its share of the bonds, so a formally empty shell has one too.", "In our tests against measurement (in arXiv:1505.05245 and arXiv:2007.11150), r²SCAN put the d states of Zn and Cd 1.6 to 3.2 eV too high.", "Energies are from the valence-band top, and states are counted down to −17 eV. A shell may have gaps between its marks, so its centre is a mean and needn't be a level. Weight in a distant band can pull a mark far out, and the centre too.", "The shares of the highest filled and the lowest empty state are means over any states that are degenerate with them. Those within 0.3 eV can differ, since a flatter band nearby can outweigh that state.", "The rest of the states lies in shells that aren't named, such as most elements' outer s, or in no orbital, as between the atoms. Most metals' empty p shells aren't projected on, so their neighbours' counts and shares take in part of that weight.", "These states are calculated without spin–orbit coupling, which would split In 5p.", "The remaining notes are on the crystal's structure and ground state.", "The gap in r²SCAN is typically 20 to 30% too narrow, by our tests."], "structure": {"cell": {"a": 5.389, "c": 10.817}, "sites": [["Zn", "2a", 0, 0, 0], ["In", "2c", 0, 0.5, 0.25], ["Al", "2d", 0, 0.5, 0.75], ["S", "8g", 0.2275, 0.2624, 0.6196]], "relaxed_in": "r²SCAN", "starting_structure": "a calculated one from the Alexandria database"}, "values": {"filled_shells": {"Zn 3d": {"electrons_per_atom": 10.0, "centre_eV": -5.86, "lower_mark_eV": -6.1, "upper_mark_eV": -5.0}, "In 5s": {"electrons_per_atom": 0.9, "centre_eV": -5.97, "lower_mark_eV": -12.6, "upper_mark_eV": -3.4}, "In 5p": {"electrons_per_atom": 1.5, "centre_eV": null, "lower_mark_eV": null, "upper_mark_eV": -1.5}, "Al 3p": {"electrons_per_atom": 1.6, "centre_eV": null, "lower_mark_eV": null, "upper_mark_eV": -1.6}, "S 3p": {"electrons_per_atom": 4.8, "centre_eV": -2.09, "lower_mark_eV": -4.9, "upper_mark_eV": -0.4}}, "shares_within_0.3_eV_of_the_valence_band_top_percent": {"S 3p": 94, "Zn 3d": 2, "Al 3p": 1, "the rest": 3}, "shares_within_0.3_eV_of_the_conduction_band_bottom_percent": {"In 5s": 37, "S 3p": 26, "In 5p": 1, "Al 3p": 1, "the rest": 34}, "shares_of_the_highest_filled_state_percent": {"S 3p": 94, "Zn 3d": 3, "the rest": 2}, "shares_of_the_lowest_empty_state_percent": {"In 5s": 38, "S 3p": 23, "the rest": 39}}, "ground_state": {"method": "r²SCAN", "program": "our DFT code", "energy_above_hull_meV_per_atom": 9, "magnetic_order": "none"}, "notes_on_the_results": {"notes": ["Part of In 5p lies far down, among the s bands, which pull its lower mark down to −12.3 eV, and can pull its centre too, which comes out at −5.31 eV, so neither is given as a value.", "Part of Al 3p lies far down, among the s bands, which pull its lower mark down to −12.3 eV, and can pull its centre too, which comes out at −6.14 eV, so neither is given as a value."]}, "run_times": {"this_property": ["Our DFT code, r²SCAN single point with density of states (7 atoms, 5×5×5 k-mesh, 12×12×12 k-mesh for the density of states): 13 s on 16 vCPUs (AMD EPYC)."]}}